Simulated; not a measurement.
{"formula": "Bi2Ti2O7", "space_group": "Ima2", "property": "refractive index and optical absorption", "method": {"name": "r²SCAN by independent particles, moved to HSE06's gap, without excitons, local fields, phonons or spin–orbit coupling", "program": "dft", "known_error": "In our tests on 54 crystals with direct gaps over 1.2 eV, it missed the refractive index measured below the gap by 3% on average, while Abbe numbers were about a quarter too high, and absorption near the edge was often only half the measured."}, "notes": ["If p, d or f levels of Bi form a band edge, spin–orbit coupling mixes them, which can brighten a weak or forbidden transition, though not one that parity forbids.", "The onsets share the error of HSE06's gap. In our tests on 25 oxides of early transition metals to which it gave 2 to 4 eV, HSE06 missed the measured gap, mostly an edge of absorption, by 0.4 eV on average, and was usually too wide.", "Coordinates of k are in the reciprocal axes of the conventional cell.", "The remaining notes are on the crystal's structure and ground state.", "With spin–orbit coupling a gap in r²SCAN is usually too narrow, so it needn't be nearer the real one than the gap without."], "caution": "Some of these results are doubtful; see the notes after them.", "structure": {"cell": {"a": 7.38, "b": 10.235, "c": 7.584}, "sites": [["Bi", "4a", 0, 0, 0], ["Bi", "4b", 0.25, 0.2062, 0.3333], ["Ti", "4a", 0, 0, 0.5672], ["Ti", "4b", 0.25, 0.7384, 0.8], ["O", "4b", 0.25, 0.0677, 0.5544], ["O", "4b", 0.25, 0.1322, 0.0053], ["O", "4b", 0.25, 0.6707, 0.5798], ["O", "8c", 0.0515, 0.6334, 0.891], ["O", "8c", 0.065, 0.6185, 0.2645]], "relaxed_in": "r²SCAN", "starting_structure": "a calculated one from the Alexandria database"}, "values": {"refractive_index_at_long_wavelengths": 2.41, "electronic_permittivity": 5.8, "refractive_index_at_589_nm": 2.52, "refractive_index_at_589_nm_by_polarisation": {"along a": 2.53, "along b": 2.5, "along c": 2.52}, "birefringence_at_long_wavelengths": 0.019, "birefringence_at_589_nm": 0.024, "abbe_number": 17, "onset_of_direct_absorption_at_1_per_μm_eV": 4.03, "onset_above_band_gap_eV": 0.28, "onset_of_direct_absorption_at_10_per_μm_eV": 4.1, "direct_absorption_at_589_nm_per_μm": 0, "efficiency_of_an_ideal_solar_cell_0.5_μm_thick_by_direct_absorption_percent": 0.0}, "ground_state": {"method": "r²SCAN", "program": "dft", "energy_above_hull_meV_per_atom": 18, "magnetic_order": "none"}, "notes_on_the_results": {"notes": ["Every transition is moved up by 0.95 eV, which makes the least direct gap 3.97 eV, as in HSE06. The band gap in HSE06 is 3.75 eV, and without phonons nothing is absorbed between the two.", "The transition across r²SCAN's least direct gap, at the zone-boundary point k = (0, 1, 0), is forbidden or nearly so: its Kane energy 2|p|²/m is under 0.01 eV. The first transition at that point whose mean Kane energy is 1 eV or more lies 0.98 eV higher.", "The polarisations' onsets lie close together: their spread, from where one reaches 1 per μm to where all do, is 0.04 eV.", "Up to 11 eV, the mean ε₂, smoothed by 0.1 eV, has peaks of 8.8 at 5.2 eV and 7.4 at 7.9 eV.", "Spin–orbit coupling, which is left out, narrows the least direct gap by 0.19 eV, and may move the onsets by as much.", "The remaining notes are on the crystal's structure and ground state.", "The crystal's relaxation began in space group Pna2_1 with 44 atoms in the primitive cell, and ended within 0.03 Å of the higher symmetry of space group Ima2.", "Without spin–orbit coupling, a wide gap in r²SCAN of an oxide of Bi is typically within about 10% of the measured edge of absorption."]}, "run_times": {"this_property": ["HSE06 single point with band energies (22 atoms, 3×3×3 k-mesh, bands at 7 k-points): 30 s on 16 vCPUs (AMD EPYC).", "r²SCAN single point with independent-particle optics (22 atoms, 4×4×4 k-mesh, 179 bands, k·p interpolation between the k-points): 1.9 min on 4 vCPUs (AMD EPYC).", "r²SCAN single point with independent-particle optics (22 atoms, 4×4×4 k-mesh, 1 k-point for the optics, 54 empty bands): 40 s on 4 vCPUs (AMD EPYC).", "Together these used 18 vCPU-minutes."]}}